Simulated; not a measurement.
{"formula": "Ba4Te3", "space_group": "R-3m", "property": "magnetic ground state among collinear orders", "method": {"name": "r²SCAN+rVV10", "program": "dft", "known_error": "On metals with no moment on V to Ni or in an f shell in our tests, it told rightly whether a magnet has a net moment or is an antiferromagnet in 4 of 7, gave moments to 7 of 18 that have no magnetic order, and made weak magnets' moments several times too large. Its competing phases and elements may have used any of our builds. Put on one zero, their energies agreed within 0.13 meV per atom in nine of ten, but about one magnetic run in fifty ended in another state."}, "notes": ["The moments are spins alone, and a site's is that within a sphere whose radius is about 0.4 of its atom's shortest bond.", "A label such as Ba1 counts that element's sites, in the structure's order.", "The values leave out spin–orbit coupling."], "values": {"magnetic_order": "antiferromagnetic", "kind_of_order_is_decided_in_this_method": false, "net_moment_μB_per_formula_unit": 0.0, "site_moments_μB": {"Ba1": [0.01, -0.01]}}, "structure": {"cell": {"a": 4.9, "c": 48.649}, "sites": [["Ba", "6c", 0, 0, 0.1256], ["Ba", "6c", 0, 0, 0.375], ["Te", "3a", 0, 0, 0], ["Te", "6c", 0, 0, 0.2489]], "relaxed_in": "r²SCAN+rVV10", "starting_structure": "a calculated one from the Alexandria database"}, "ground_state": {"method": "r²SCAN+rVV10", "program": "dft", "energy_above_hull_meV_per_atom": null}, "notes_on_the_results": {"notes": ["The magnetic order is undecided, since the lowest states are too close to rank with confidence. The values are for one of them. The spin density's absolute value adds up to 0.69 μB per formula unit, and the moments within atomic spheres, without their signs, to 0.02. Before it's relaxed, this state lies 7.0 meV per atom below the one without spin. Another pattern of the spins is too close in energy to rank, so the pattern is in doubt, and with it the bands near the Fermi level. DFT often gives a metal weak moments that the real one lacks, so this one's may not be real.", "This is the lowest state found from 14 collinear starts. The lowest ferrimagnetic state lies 0.3 meV per atom above this one, with the full k-points and before either is relaxed.", "A listed phase of this formula and space group, which may be the crystal itself, relaxes to a magnetic state that is too close in energy to rank, so the kind of order isn't decided.", "The energy above the hull has no value, since the competing phases weren't searched for spins that no one atom holds, which could lower them too. The crystal's state without spin lies at least 53 meV per atom above the hull, by our list of measured and predicted phases in the same method, and perhaps much more."]}}